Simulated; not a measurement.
{"formula": "Ga3AlAs4", "space_group": "P-43m", "property": "a dopant's or impurity's charge states, levels and formation energy", "of": {"defect": "interstitial Mg"}, "series": ["Guests between the atoms in Ga3AlAs4 (P-43m)", "Mg between the atoms in different crystals"], "results": {"r²SCAN": {"method": {"name": "r²SCAN supercell at one k-point, searched from several starting structures in PBEsol, corrected for its size, and set against HSE06's band edges, with the energies of the states that are stable or nearly so from a larger supercell of 96 atoms at four k-points", "program": "VASP 6.6.1 for the supercells and the alignment of the band edges, and our DFT code for the host's permittivities, gap in HSE06 and competing phases, with our own scripts for the search, the relaxations and the size correction", "known_error": "As it's run here, against 10 measured levels of interstitials (all in Si or Ge), this method was 0.08 eV off on average, or 7% of the gap (18% at worst), where guessing mid-gap is 27% off. Any that it didn't find in the gap (2) count as at its edge. That passed our mark. The tests of the method as it's run here weren't blind: the calculation, and our rules for which values count, were refined after results on those cases had been seen, though nothing was fitted to them. Formation energies were checked only for 8 interstitial 3d metals in Si, and were 0.43 eV (16%) from measured ones on average, and mostly too low.", "formation_energies": "They are VASP's, all shifted by under 0.01 eV, which is our DFT code's difference from it on single points at a charge of +2, each with its own elements. That is because VASP's PAW files here are lighter."}, "values": {"host_band_gap_in_HSE06_eV": 1.67, "stable_charges": [2, 0], "further_charges_may_be_stable": true, "transition_levels": [{"charges": "+2/0", "above_valence_band_eV": 1.14, "below_conduction_band_eV": 0.54}], "formation_energy_with_fermi_level_at_valence_band_top_eV": {"+2": 0.33, "0": 2.6}, "formation_energy_with_fermi_level_in_mid_gap_eV": 2.0, "growth_for_these_energies": {"favours_the_defect": "most", "chemical_potentials_from_elements_at_0_K_eV": {"Mg": -0.72}, "in_equilibrium_with": ["elemental Ga", "solid GaAs from the Materials Project", "solid Mg₃As₂ from the Materials Project"]}}, "bader_charges": {"method": "Bader's partition of r²SCAN's density in our DFT code, on VASP's structures and spins, in units of e. They are usually much smaller than formal charges.", "by_the_cell's_charge": {"+2": {"guest": 1.65, "nearest_neighbours": [{"element": "Ga", "count": 6, "mean_charge": 0.72, "in_the_perfect_crystal": 0.77}, {"element": "As", "count": 4, "mean_charge": -1.24, "in_the_perfect_crystal": -1.1}]}, "0": {"guest": 1.58, "nearest_neighbours": [{"element": "Ga", "count": 1, "mean_charge": 0.2, "in_the_perfect_crystal": 0.77}, {"element": "As", "count": 4, "mean_charge": -1.36, "in_the_perfect_crystal": -1.1}]}}}, "second_code": {"method": "Our DFT code repeated the stable states in r²SCAN as single points on VASP's structures and spins, with its own PAW files and its own energies of the elements. It then searched each for a lower electronic state, with the spin free and the atoms held. The structures, the band edges, any change in a larger supercell and any hydrogen-like estimate are taken from the first calculation, so those aren't checked.", "levels_above_valence_band": {"(+2/0)": {"VASP_eV": 1.14, "dft_eV": 1.15, "difference_as_percent_of_the_gap": 1.0}}, "formation_energy_from_the_elements_in_mid_gap": {"VASP_eV": 1.29, "dft_eV": 1.28, "difference_as_percent": -0.2}, "search_by_charge": {"+2": "It found no state more than 0.05 eV lower.", "0": "It found no state more than 0.05 eV lower."}}}, "HSE06": {"method": {"name": "HSE06 supercell at one k-point, with the atoms relaxed from where r²SCAN left them after a search in PBEsol, and corrected for its size, with r²SCAN's changes of energy in a larger supercell of 96 atoms at four k-points", "program": "Our DFT code, after the semilocal runs in VASP 6.6.1, with our own scripts for the search, the relaxations and the size correction", "known_error": "As it's run here, against 9 measured levels of interstitials (all in Si or Ge), this method was 0.13 eV off on average, or 12% of the gap (28% at worst), where guessing mid-gap is 26% off. Any that it didn't find in the gap (2) count as at its edge. That missed our pass mark, since it lacked over a fifth of the levels. It gave no value for 1 more. The tests of the method as it's run here weren't blind: the calculation, and our rules for which values count, were refined after results on those cases had been seen, though nothing was fitted to them."}, "values": {"host_band_gap_eV": 1.67, "stable_charges": [2, 0], "further_charges_may_be_stable": true, "transition_levels": [{"charges": "+2/0", "above_valence_band_eV": 1.17, "below_conduction_band_eV": 0.5}]}}, "DD-RSH-CAM": {"method": {"name": "DD-RSH-CAM supercell at one k-point, with the atoms relaxed from where r²SCAN left them after a search in PBEsol, and corrected for its size, with r²SCAN's changes of energy in a larger supercell of 96 atoms at four k-points", "program": "Our DFT code, after the semilocal runs in VASP 6.6.1, with our own scripts for the search, the relaxations and the size correction", "known_error": "As it's run here, against 9 measured levels of interstitials (all in Si or Ge), this method was 0.23 eV off on average, or 20% of the gap (54% at worst), and mostly too high, where guessing mid-gap is 26% off. Any that it didn't find in the gap (2) count as at its edge. That missed our pass mark, since it lacked over a fifth of the levels. It gave no value for 1 more. The tests of the method as it's run here weren't blind: the calculation, and our rules for which values count, were refined after results on those cases had been seen, though nothing was fitted to them."}, "values": {"host_band_gap_eV": 1.89, "stable_charges": [2, 0], "further_charges_may_be_stable": true, "transition_levels": [{"charges": "+2/0", "above_valence_band_eV": 1.23, "below_conduction_band_eV": 0.66}]}}}, "agreement": "The functionals r²SCAN, HSE06 and DD-RSH-CAM agree that this defect can turn positive (a donor level), and that it is stable at a charge of +2 and 0. A level counts here however deep it is, and needn't dope the crystal. Further charges may be stable in each. The one level that can be compared is (+2/0): r²SCAN, HSE06 and DD-RSH-CAM put it 68%, 70% and 65% of the way up their gaps, and differ by 5% of the gap. These results aren't independent: the hybrids start from r²SCAN's structures and spins, or from each other's, and try no other charge, and r²SCAN takes HSE06's band edges.", "formation_energy_from_the_elements_in_mid_gap": {"about": "The guest comes from its element at 0 K, and any atom that it replaces returns to its own, so no compound limits their chemical potentials. The Fermi level is in the middle of HSE06's gap, and each method has its own lowest charge there. The elements have r²SCAN's structures and magnetic orders in each method, but for weak moments and moves worth under 0.05 eV, and any change that r²SCAN found in a larger supercell is added in each. Unless it's noted otherwise, the r²SCAN and rev-vdW-DF2 values are VASP's, shifted by our DFT code's difference from it on single points in r²SCAN. The HSE06 value comes from the same code and supercells as its levels, with no dispersion forces. The rev-vdW-DF2 value comes from single points in VASP on r²SCAN's structures and spins, at each charge within 0.5 eV of the lowest in r²SCAN. HSE06's and rev-vdW-DF2's formation energies haven't been checked against measurements.", "r²SCAN": {"program": "VASP, shifted towards our DFT code", "charge": 2, "energy_eV": 1.28}, "HSE06": {"program": "our DFT code", "charge": 2, "energy_eV": 1.31, "by_charge_with_fermi_level_at_valence_band_top_eV": {"+2": -0.36, "0": 1.97}}, "rev-vdW-DF2": {"program": "VASP, shifted towards our DFT code", "charge": 2, "energy_eV": 1.35}, "agreement": {"on_the_sign": "they agree", "spread_eV": 0.07, "spread_as_percent_of_the_mean_size": 5}}, "explaining_quantities": {"about": "These are for the first supercell, and the charges that came out stable, except those whose energy is only an estimate. Each functional relaxes from the last one's structure, and stops once it's predicted to gain under 8 meV more (16 in r²SCAN, after its first step), so distances may be a few hundredths of an Å off its own minimum, or still the last one's. One k-point can split bonds that should be equal, by as much as 6% for a soft centre in a narrow gap, and so a splitting of that size doesn't show a real distortion. A guest's move off its site may be false too. Orbitals are Kohn–Sham ones at the supercell's one k-point, which misses the band edges, and count from that functional's own valence-band top with no correction for the cell's charge, so they aren't transition levels. The nearest atoms needn't all be bonded.", "host_band_edges_on_r²SCAN's_structure_with_the_mean_potentials_aligned": {"r²SCAN": {"valence_band_top_eV": 0.0, "conduction_band_bottom_eV": 1.28}, "HSE06": {"valence_band_top_eV": -0.18, "conduction_band_bottom_eV": 1.49}}, "host_static_permittivity_in_r²SCAN_principal_values": [12.6, 12.6, 12.6], "r²SCAN": {"moments_and_shares": "within VASP's atomic spheres", "by_charge": {"+2": {"no_atom_moved_in_this_functional": true, "nearest_atoms_Å": {"As": [2.54, 2.54, 2.54, 2.54], "Ga": [2.94, 2.94, 2.95, 2.95, 2.96, 2.96]}, "largest_move_of_a_host_atom_Å": 0.12, "the_cell's_moment_μB": 0, "highest_filled_orbital": {"eV": -0.75, "percent_on_the_guest": 0}, "lowest_empty_orbital": {"eV": 1.69, "percent_on_the_guest": 5}}, "0": {"nearest_atoms_Å": {"As": [2.43, 2.64, 2.67, 2.69], "Ga": [2.6]}, "largest_move_of_a_host_atom_Å": 2.22, "the_cell's_moment_μB": 0, "highest_filled_orbital": {"eV": 0.26, "percent_on_the_guest": 1}, "lowest_empty_orbital": {"eV": 1.92, "percent_on_the_guest": 1}}}}, "HSE06": {"moments_and_shares": "Hirshfeld's and Voronoi's, in our DFT code", "by_charge": {"+2": {"nearest_atoms_Å": {"As": [2.53, 2.53, 2.53, 2.53], "Ga": [2.95, 2.95, 2.95, 2.96, 2.96, 2.96]}, "largest_move_of_a_host_atom_Å": 0.13, "the_cell's_moment_μB": 0, "highest_filled_orbital": {"eV": -0.79, "percent_on_the_guest": 0}, "lowest_empty_orbital": {"eV": 2.02, "percent_on_the_guest": 6}}, "0": {"nearest_atoms_Å": {"As": [2.44, 2.66, 2.68, 2.69], "Ga": [2.61]}, "largest_move_of_a_host_atom_Å": 2.24, "the_cell's_moment_μB": 0, "highest_filled_orbital": {"eV": 0.3, "percent_on_the_guest": 3}, "lowest_empty_orbital": {"eV": 2.26, "percent_on_the_guest": 2}}}}, "DD-RSH-CAM": {"moments_and_shares": "Hirshfeld's and Voronoi's, in our DFT code", "by_charge": {"+2": {"nearest_atoms_Å": {"As": [2.53, 2.53, 2.53, 2.53], "Ga": [2.95, 2.95, 2.95, 2.96, 2.96, 2.96]}, "largest_move_of_a_host_atom_Å": 0.13, "the_cell's_moment_μB": 0, "highest_filled_orbital": {"eV": -0.77, "percent_on_the_guest": 0}, "lowest_empty_orbital": {"eV": 2.06, "percent_on_the_guest": 6}}, "0": {"nearest_atoms_Å": {"As": [2.44, 2.65, 2.67, 2.68], "Ga": [2.61]}, "largest_move_of_a_host_atom_Å": 2.24, "the_cell's_moment_μB": 0, "highest_filled_orbital": {"eV": 0.38, "percent_on_the_guest": 3}, "lowest_empty_orbital": {"eV": 2.3, "percent_on_the_guest": 2}}}}}, "structure": {"host": {"relaxed_in": "r²SCAN", "relaxed_by": "our DFT code", "cell": {"a": 5.671}, "sites": [["Ga", "3c", 0, 0.5, 0.5], ["Al", "1a", 0, 0, 0], ["As", "4e", 0.2498, 0.2498, 0.2498]], "starting_structure": "an ordered model of a disordered alloy, made by putting other elements into a structure from the Materials Project or the Crystallography Open Database and relaxing it with the learned potential PET-OMat"}, "defect_in_r²SCAN": {"supercell_vectors_Å": [[-5.671, -5.671, 5.671], [-5.671, 5.671, 5.671], [-5.671, 0.0, -11.342]], "the_16_nearest_atoms_from_the_guest_by_charge_Å": {"+2": [["As", -1.47, -1.46, -1.46], ["As", 1.47, 1.46, -1.47], ["As", 1.47, -1.46, 1.46], ["As", -1.47, 1.46, 1.47], ["Ga", 0.0, 2.94, 0.0], ["Ga", 0.0, -2.94, 0.0], ["Ga", 0.0, 0.0, 2.95], ["Ga", -0.01, 0.0, -2.95], ["Ga", -2.96, 0.0, -0.01], ["Ga", 2.96, 0.0, 0.01], ["As", 1.44, 4.26, 1.44], ["As", -1.44, 4.26, -1.44], ["As", 1.44, 1.43, 4.27], ["As", -1.44, 1.44, -4.27], ["As", 4.28, 1.43, 1.44], ["As", -1.42, -1.44, 4.29]], "0": [["As", 1.4, 1.44, 1.37], ["Ga", -1.49, -1.48, -1.53], ["As", -1.64, -1.67, 1.22], ["As", 1.24, -1.67, -1.69], ["As", -1.65, 1.27, -1.71], ["Ga", 2.67, -0.16, 2.65], ["Ga", -0.2, 2.72, 2.66], ["Al", 2.69, 2.7, -0.23], ["Ga", -3.04, -0.23, 2.6], ["Al", 2.63, -3.04, -0.24], ["Ga", -0.21, -3.07, 2.62], ["Al", -3.04, 2.65, -0.27], ["Ga", 2.64, -0.23, -3.07], ["Ga", -0.21, 2.66, -3.09], ["Al", -3.11, -3.1, -0.2], ["As", 4.02, -1.58, 1.17]]}}}, "notes": {"on all the methods": ["Charges from +2 to 0 were calculated, in a supercell of 48 atoms whose images lie 9.8 Å apart. There, at one mean-value k-point, away from Γ, VASP relaxed 95 defect structures with PBEsol, and then, with r²SCAN, the best at each charge that the defect held. A relaxation stops, often at its first step in the second functional, once it is predicted to gain under 4 meV more in the first or 8 meV in the second (16 after its first step), and that gain is counted. One that runs out of steps may have up to 50 meV left. The size correction (after Kumagai and Oba) uses a static permittivity of 12.6. Of the structures in PBEsol, 72 began from random places, at charges of +2, +1 and 0, and 15 of these came to no usable end. An earlier best structure at each such charge was also relaxed further in PBEsol, towards a tolerance of 0.2 meV. Where PBEsol left other forms near the best there, the lowest few were relaxed in r²SCAN too. Last, three in PBEsol began from the best structure of a nearby charge. That stage, with its finds carried to nearby charges, lowered the first supercell's own state by 1.22 eV at 0.", "No run was made at a negative charge, since the search stops where PBEsol shows no level of the defect's own for more electrons, so such a state isn't ruled out.", "Only its likeliest places and some random ones were calculated, so a lower one may have been missed.", "A guest that takes a host atom's site, and leaves that atom between the others, can count as this defect too, but the search often misses such forms. The values aren't compared with those of the two as separate defects, which may cost less.", "At a charge of 0 it has in effect taken one Ga's site in the first supercell, so the atom without a site is the host's.", "Only the nearest neighbours are listed, so longer bonds may be left out.", "Every value leaves out spin–orbit coupling, which in r²SCAN narrows the host's gap by 0.10 eV (8%).", "The host was relaxed with its symmetry kept. On a coarser k-mesh that both codes took, VASP's gap with the supercell's PAW files differs from our DFT code's in HSE06 by −0.017 eV (−1.0%), and in DD-RSH-CAM by −0.084 eV (−4.5%). The conduction-band bottom is set by our DFT code's gap, so depths below it from VASP's cells would change by as much against VASP's own.", "DD-RSH-CAM's share of exact exchange comes from the electronic permittivity in r²SCAN, and wasn't made self-consistent. Fitted to the screening in the random-phase approximation on r²SCAN's bands, its inverse range is 1.20 Å⁻¹.", "The search can still miss a lower structure. In 91 settled defects of a random sample, twelve further random starting structures at each charge that they held lowered the least energy at some Fermi level by over 0.1 eV in 11, in r²SCAN's first supercell. The median of those falls was 0.4 eV (17% of the gap), and the largest 1.9 eV. Counting unstable charges too, 27 of 424 states fell by over 0.1 eV. This record's search had one more round than was tested there, and how often that still misses a structure wasn't measured.", "To scale any error here, 0.1 eV is 6% of this crystal's gap in HSE06. The tests and other runs of ours that the methods' notes cite mostly used earlier builds of the programs."], "on r²SCAN": ["Aligned by the mean electrostatic potential, HSE06's valence-band top lies 0.18 eV below r²SCAN's, and its conduction-band bottom 0.21 eV above r²SCAN's, whose gap is 1.28 eV with the supercell's settings. Unless it is said below, a deep level stays put while those edges move, so its depth changes by that edge's shift.", "With r²SCAN, VASP also relaxed the states that are stable or nearly so in a larger supercell, of 96 atoms whose images lie 13.9 Å apart, and corrected them likewise. That changed their energies by −0.01 eV at +2, +0.11 eV at +1 and −0.13 eV at 0. In that cell they and the perfect crystal were last relaxed with four k-points in place of one, which by itself changed their energies by up to 0.04 eV, except that a state with a trapped or a widely spread carrier kept one, and takes that change from a state without it. The results include those changes, while the structures are the first cell's. Any other charge takes the change of the nearest one that was repeated. Counting from the valence-band top, the first cell alone gave (+2/0) at 1.19 eV.", "The level (+2/0) takes more than one electron at once (negative U), and there the charge +1 lies 0.50 eV higher by a hydrogen-like estimate.", "At a charge of +2, it has 4 As at 2.54 Å and 6 Ga at 2.95 Å. At a charge of 0, it has 4 As at 2.43 to 2.69 Å and 1 Ga at 2.60 Å, and one Ga atom has moved 2.2 Å away from it.", "These energies put the crystal 3 meV per atom above its competing phases of other formulas, which is within the functional's error, so it is taken as level with them, which narrows the chemical potentials' range or fixes them. From its element at 0 K, whatever else that would form, it costs 0.72 eV less.", "The chemical potentials rest on energies at 0 K in r²SCAN, by our DFT code, of the elements, the host and any competing phases, each relaxed within its symmetry and searched for lower magnetic states in small cells. Those phases were picked from lists of known and predicted crystals by earlier calculations and learned potentials' estimates, so one may have been missed. Unmeasured cells that seem to be only the host with a little of the guest weren't counted."], "on HSE06": ["Our DFT code then relaxed the perfect cell and three of the defect's structures in HSE06, on the same lattice. The perfect cell's atoms hardly moved. The valence-band top and the gap of 1.67 eV are HSE06's by our DFT code for the crystal's own cell, whose atoms were relaxed likewise, but on a k-mesh and with its symmetry kept. That hardly changed the gap.", "At each structure's end our DFT code searched for a lower electronic state, with the net spin free. The atoms were held in that search, so it can miss a state that is lower only once they have moved. For the states that count it found none more than 0.03 eV lower.", "With r²SCAN, VASP also relaxed the states that are stable or nearly so in a larger supercell, of 96 atoms whose images lie 13.9 Å apart, and corrected them likewise. That changed their energies by −0.01 eV at +2, +0.11 eV at +1 and −0.13 eV at 0. In that cell they and the perfect crystal were last relaxed with four k-points in place of one, which by itself changed their energies by up to 0.04 eV, except that a state with a trapped or a widely spread carrier kept one, and takes that change from a state without it. HSE06 wasn't run in that cell, and its energies at those charges are given the same changes. Any other charge takes the change of the nearest one that was repeated.", "As the Fermi level rises through the gap, the defect's charge goes from +2 to 0. (+2/0) lies 1.17 eV above the valence-band top and 0.50 eV below the conduction-band bottom. It takes more than one electron at once (negative U), and there the charge +1 lies 0.47 eV higher by a hydrogen-like estimate. No negative state was found to be stable in the gap.", "Counting from the valence-band top, the study from r²SCAN's energies, in the same gap, has (+2/0) at 1.14 eV.", "At a charge of +2, it has 4 As at 2.53 Å and 6 Ga at 2.96 Å. At a charge of 0, it has 4 As at 2.44 to 2.69 Å and 1 Ga at 2.61 Å, and one Ga atom has moved 2.2 Å away from it.", "The defect's own relaxation in HSE06 gained 0.00 eV at +2, 0.00 eV at +1 and 0.02 eV at 0."], "on DD-RSH-CAM": ["Our DFT code then relaxed the perfect cell and three of the defect's structures in DD-RSH-CAM, on the same lattice. The perfect cell's atoms moved by up to 0.01 Å, which gained 0.01 eV, and the defect's structures were given the same moves beforehand. The valence-band top and the gap of 1.89 eV are DD-RSH-CAM's by our DFT code for the crystal's own cell, whose atoms were relaxed likewise, but on a k-mesh and with its symmetry kept. That widened the gap by 0.01 eV. DD-RSH-CAM's share of exact exchange falls from 100% at short range to 9% at long range, which is the inverse of the crystal's electronic permittivity, and is half way between at 0.4 Å.", "At each structure's end our DFT code searched for a lower electronic state, with the net spin free. The atoms were held in that search, so it can miss a state that is lower only once they have moved. For the states that count it found none more than 0.03 eV lower.", "With r²SCAN, VASP also relaxed the states that are stable or nearly so in a larger supercell, of 96 atoms whose images lie 13.9 Å apart, and corrected them likewise. That changed their energies by −0.01 eV at +2, +0.11 eV at +1 and −0.13 eV at 0. In that cell they and the perfect crystal were last relaxed with four k-points in place of one, which by itself changed their energies by up to 0.04 eV, except that a state with a trapped or a widely spread carrier kept one, and takes that change from a state without it. DD-RSH-CAM wasn't run in that cell, and its energies at those charges are given the same changes. Any other charge takes the change of the nearest one that was repeated.", "As the Fermi level rises through the gap, the defect's charge goes from +2 to 0. (+2/0) lies 1.23 eV above the valence-band top and 0.66 eV below the conduction-band bottom. It takes more than one electron at once (negative U), and there the charge +1 lies 0.47 eV higher. No negative state was found to be stable in the gap.", "Counting from the valence-band top, the study from r²SCAN's energies, in HSE06's gap of 1.7 eV, has (+2/0) at 1.14 eV. That puts (+2/0) 0.54 eV below HSE06's conduction-band bottom.", "At a charge of +2, it has 4 As at 2.53 Å and 6 Ga at 2.96 Å. At a charge of 0, it has 4 As at 2.44 to 2.68 Å and 1 Ga at 2.61 Å, and one Ga atom has moved 2.2 Å away from it.", "The defect's own relaxation in DD-RSH-CAM gained 0.01 eV at +2, 0.00 eV at +1 and 0.02 eV at 0.", "The following capture's numbers are only for information, and aren't settled, since one of its two states isn't counted as stable. At a charge of +1 the defect can capture an electron from the conduction-band bottom, which frees 1.13 eV. The atoms then rearrange, by 22.0 amu^½ Å in mass-weighted distance, and give 0.71 eV to phonons, so the emission peaks at 0.42 eV. Of that relaxation, 0.02 eV is the correction for the cell's size, mostly for the ions' polarisation beyond it. The motion and its forces are only those within the cell. An atom moves by 1.5 Å or more, even to the nearest copy of the final structure. Any error in DD-RSH-CAM's gap passes into these energies. So this capture's relaxation may include a step from one well to another, which one pair of parabolas doesn't describe, and no phonon energy, Huang–Rhys factor, barrier or width is given. This capture is at the level (+1/0), 0.76 eV above the valence-band top and 1.13 eV below the conduction-band bottom. That isn't among the levels above, since the state at a charge of +1 misses being stable by 0.47 eV where it comes nearest. In that state, with one unpaired electron and 41% of the atoms' spin on one Mg, three Ga, one Al and three As, it has 3 Ga at 2.69 Å, 1 Al at 2.73 Å and 6 As at 2.76 to 2.86 Å. The guest has a host atom's site at a charge of 0 but not at +1, so the zero-phonon line and any relaxation energy include that rearrangement, which a capture may not bring about."]}, "run_times": ["HSE06 single point, with a search for lower states, in our DFT code (48 atoms): 113 s on 8 vCPUs (AMD EPYC).", "HSE06 relaxation, with a search for lower states, in our DFT code, 4 runs (48 to 49 atoms): 70 to 611 s each on 8 vCPUs (AMD EPYC, Intel Xeon).", "HSE06 band edges of the host in our DFT code (8 atoms): 5 s on 16 vCPUs (AMD EPYC).", "HSE06 relaxation of the host's own cell in our DFT code (8 atoms): 14 s on 8 vCPUs (AMD EPYC).", "HSE06 band edges of the host in our DFT code (8 atoms): 12 s on 8 vCPUs (AMD EPYC).", "DD-RSH-CAM single point, with a search for lower states, in our DFT code, 2 runs (48 to 49 atoms): 107 to 141 s each on 8 vCPUs (AMD EPYC, Intel Xeon).", "DD-RSH-CAM relaxation, with a search for lower states, in our DFT code, 5 runs (48 to 49 atoms): 105 to 261 s each on 8 vCPUs (AMD EPYC).", "DD-RSH-CAM band edges of the host in our DFT code (8 atoms): 8 s on 16 vCPUs (AMD EPYC).", "DD-RSH-CAM relaxation of the host's own cell in our DFT code (8 atoms): 29 s on 8 vCPUs (Intel Xeon).", "DD-RSH-CAM band edges of the host in our DFT code (8 atoms): 76 s on 8 vCPUs (Intel Xeon).", "HSE06 single point of a reference in our DFT code (2 atoms): 17 s on 8 vCPUs (AMD EPYC).", "r²SCAN single point, with a search for lower states, in our DFT code, 3 runs (48 to 49 atoms): 27 to 60 s each on 8 vCPUs (AMD EPYC, Intel Xeon).", "r²SCAN single point of a reference in our DFT code (2 atoms): 4 s on 8 vCPUs (AMD EPYC)."]}